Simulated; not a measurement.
{"formula": "Sc2Au7Zn12", "space_group": "P-3", "property": "orbital make-up of the electronic states", "method": {"name": "r²SCAN, with Löwdin's projections of the states", "program": "our DFT code", "known_error": "In our tests on 61 crystals, our DFT code and VASP agreed within 0.05 eV on a centre and 1 point on a share nine times in ten, but another choice of orbitals often changes a share by 10 to 60% of itself, and typically moves a centre by 0.1 eV, or by 0.3 for an early metal's d and 0.7 for a metal's p."}, "notes": ["Our DFT code projects the states on free atoms' orbitals, made orthogonal by Löwdin's method, and our own script averages over energy, so counts and shares are approximate.", "A shell's centre is the mean energy of the middle 80% of its filled states, over all its element's atoms, and its marks are the means around their 10% and 90% points. Its count includes its share of the bonds, so a formally empty shell has one too.", "In our tests against measurement (in arXiv:1505.05245 and arXiv:2007.11150), r²SCAN put the d states of Zn and Cd 1.6 to 3.2 eV too high.", "Energies are from the Fermi level, and states are counted down to −12 eV, or −17 for Sc 3d and Zn 3d. A shell may have gaps between its marks, so its centre is a mean and needn't be a level. Weight in a distant band can pull a mark far out, and the centre too.", "Densities of states are of both spins, and are converged to about 5%, except beside narrow peaks and in dips. Those at the Fermi level are averaged over about 0.1 eV, so beside a steep edge they take in its tail.", "The d shell of Sc is wide enough to take in part of the neighbours' states, so its weight in the filled states and at the Fermi level can be too high.", "These states are calculated without spin–orbit coupling, which would split Au 5d."], "caution": "Some of these results are doubtful; see the notes after them.", "values": {"filled_shells": {"Sc 3d": {"electrons_per_atom": 2.0, "centre_eV": -2.21, "lower_mark_eV": -6.0, "upper_mark_eV": -0.2}, "Au 5d": {"electrons_per_atom": 9.7, "centre_eV": -5.17, "lower_mark_eV": -7.0, "upper_mark_eV": -4.0}, "Zn 3d": {"electrons_per_atom": 10.0, "centre_eV": -7.6, "lower_mark_eV": -8.1, "upper_mark_eV": -6.7}}, "states_at_the_fermi_level_per_eV_per_atom": 0.34, "mean_states_per_eV_per_atom_in_ranges_from_the_fermi_level": {"−1.5 to 0 eV": 0.34, "−0.3 to 0 eV": 0.36, "0 to 0.3 eV": 0.31, "0 to 1.5 eV": 0.36}, "shares_at_the_fermi_level_percent": {"Sc 3d": 24, "Au 5d": 5, "Zn 3d": 1, "the rest": 70}, "states_at_the_fermi_level_per_eV_per_atom_of_its_element": {"Sc 3d": 0.84, "Au 5d": 0.054, "Zn 3d": 0.006}}, "structure": {"cell": {"a": 11.192, "c": 3.203}, "sites": [["Sc", "2d", "1/3", "2/3", 0.251], ["Au", "1a", 0, 0, 0], ["Au", "6g", 0.1427, 0.4269, 0.7463], ["Zn", "6g", 0.0679, 0.6138, 0.7493], ["Zn", "6g", 0.0774, 0.8274, 0.2543]], "relaxed_in": "r²SCAN", "starting_structure": "a calculated one from the Alexandria database"}, "ground_state": {"method": "r²SCAN", "program": "our DFT code", "energy_above_hull_meV_per_atom": 39, "magnetic_order": "none"}, "notes_on_the_results": {"notes": ["Within 1.5 eV of the Fermi level the density of states, per eV and atom and averaged over about 0.1 eV, is highest (0.47) at +1.15 eV. Within 1.5 eV of the Fermi level it is lowest (0.23) at +0.40 eV.", "The rest of the states lies in shells that aren't named, such as most elements' outer s, or in no orbital, as between the atoms. At the Fermi level it is so large that the named shells are a poor description. Most metals' empty p shells aren't projected on, so their neighbours' counts and shares take in part of that weight."]}, "run_times": {"this_property": ["Our DFT code, r²SCAN single point with density of states (21 atoms, 176 k-points, 980-point k-mesh for the density of states): 1.8 min on 16 vCPUs (Intel Xeon)."]}}